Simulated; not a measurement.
{"formula": "C28H32MnN10O8", "space_group": "P-1", "property": "magnetocrystalline anisotropy and orbital moments", "method": {"name": "r²SCAN with spin–orbit coupling, in the projected form, by second variation", "program": "dft", "known_error": "On insulators with first-row d³ or high-spin d⁵ ions in our tests, it missed the measured anisotropy by up to 0.35 meV per magnetic atom. On eight of those in the DFT code, second variation missed by up to 0.13 meV, which was half of that crystal's measured value, and gave the wrong sign for one with a tiny anisotropy. r²SCAN has no unique form for spins that can tilt. On 60 random magnets with small cells, in the DFT code but with older PAW data and coarser k-meshes, the spin–orbit part in its multicollinear form, which we trust less, differed from the projected form's by a median of 21%, and had the other sign for 6. In the projected form, second variation came within 10% of self-consistent runs for 56 of the 58 of those that had both."}, "notes": ["These values belong to the calculated collinear order, which may well not be the real one, and another order would have others.", "The anisotropy is for 0 K, and includes the dipolar energy.", "The remaining notes are on the crystal's structure and ground state.", "Without a U, the gap in r²SCAN+rVV10 of a compound with moments on an open d shell can be several times too narrow.", "r²SCAN+rVV10 can choose the wrong magnetic order, or give one to a crystal that really has none."], "caution": "Some of these results are doubtful; see the notes after them.", "values": {"anisotropy_constant_MJ_per_m3": 0.0027, "anisotropy_energy_meV_per_magnetic_atom": 0.013, "easy_axis": "[−0.79 −0.87 1]", "hard_axis": "[0.11 1 0.62]", "direction_is_clear_of_the_known_error": false, "spin_magnetisation_T": 0.08}, "structure": {"cell": {"a": 7.998, "b": 9.942, "c": 10.625, "alpha": 100.52, "beta": 106.92, "gamma": 106.99}, "sites": [["Mn", "1a", 0, 0, 0], ["C", "2i", 0.0421, 0.9098, 0.273], ["C", "2i", 0.0904, 0.8543, 0.498], ["C", "2i", 0.2075, 0.3463, 0.0457], ["C", "2i", 0.1664, 0.733, 0.5094], ["C", "2i", 0.2127, 0.6625, 0.4062], ["C", "2i", 0.1851, 0.6881, 0.6279], ["C", "2i", 0.2744, 0.5469, 0.4216], ["C", "2i", 0.3003, 0.0908, 0.3217], ["C", "2i", 0.3105, 1.0506, 0.4391], ["C", "2i", 0.3806, 0.4561, 0.1091], ["C", "2i", 0.2516, 0.5758, 0.6454], ["C", "2i", 0.2948, 0.5039, 0.5406], ["C", "2i", 0.4092, 0.2406, 0.089], ["C", "2i", 0.2913, 0.5418, 0.7812], ["O", "2i", 0.1646, 0.8812, 0.9306], ["O", "2i", 0.3786, 0.1938, 0.7481], ["O", "2i", 0.3404, 0.7725, 0.1188], ["O", "2i", 0.4306, 0.0207, 0.8337], ["N", "2i", 0.1318, 1.0018, 0.218], ["N", "2i", 0.1445, 0.9356, 0.4066], ["N", "2i", 0.2266, 0.2119, 0.0339], ["N", "2i", 0.5071, 0.387, 0.1357], ["N", "2i", 0.4883, 0.1473, 0.8205], ["H", "2i", 0.0712, 0.3548, 0.0089], ["H", "2i", 0.0635, 0.1908, 0.5402], ["H", "2i", 0.0977, 0.1721, 0.7779], ["H", "2i", 0.1395, 0.9324, 0.5997], ["H", "2i", 0.2016, 0.6968, 0.3136], ["H", "2i", 0.24, 0.8514, 1.0041], ["H", "2i", 0.1485, 0.7424, 0.7085], ["H", "2i", 0.3059, 0.4901, 0.3395], ["H", "2i", 0.252, 0.9392, 0.8957], ["H", "2i", 0.4248, 0.5743, 0.1389], ["H", "2i", 0.4033, 0.1776, 0.3067], ["H", "2i", 0.4161, 0.0938, 0.541], ["H", "2i", 0.2136, 0.5816, 0.8388], ["H", "2i", 0.3454, 0.415, 0.5524], ["H", "2i", 0.2559, 0.4243, 0.7684], ["H", "2i", 0.4732, 0.1594, 0.0995]], "relaxed_in": "r²SCAN+rVV10", "starting_structure": "a measured one from the Crystallography Open Database"}, "ground_state": {"method": "r²SCAN+rVV10", "program": "dft", "energy_above_hull_meV_per_atom": 287, "magnetic_order": "ferromagnetic", "kind_of_order_is_decided_in_this_method": false}, "notes_on_the_results": {"notes": ["Spin–orbit coupling is added to the collinear state by second variation. In r²SCAN the spin moments within atomic spheres are Mn 4.25 μB. Without spin–orbit coupling, and on a rough k-mesh, the gap is about 2.0 eV.", "The easiest direction comes out as [−0.79 −0.87 1]. Spins along [1 0.12 0.44] cost 0.0126 meV per magnetic atom more, and along [0.11 1 0.62], the hardest, 0.0240. The barrier between the first two is K = 0.0027 MJ/m³. K is less than semilocal functionals usually miss by in an insulator, so which direction is easier isn't settled.", "In meV per magnetic atom, the energy along [1 0.12 0.44] less that along [−0.79 −0.87 1] is made of +0.0139 from spin–orbit coupling in second variation and −0.0013 from the dipolar fields between the atoms (without a sample's shape). Half the change in each element's spin–orbit energy is Mn +0.0085, C +0.0005, O +0.0042, N +0.0007, H +0.0000. That splits what two elements cause together equally between them, and would add up to the first part if second order were exact.", "Orbital moments projected on orthogonalised (Löwdin) atomic orbitals are all under 0.002 μB.", "The anisotropy field 2|K|/M would be 0.087 T and the hardness 0.74, but no field, magnetic hardness or energy product is given as a value, since K's sign isn't settled.", "The dipolar part is summed over the spin density of the run without spin–orbit coupling. It leaves out each atom's field on itself, taking an atom to be all the points that lie nearest to it. With touching spheres as the atoms, it would be −0.0022 meV per magnetic atom, in place of −0.0013.", "In its projected form, r²SCAN sees the spin density only along the direction that is being tested, so a tilt of the spins away from that direction has no exchange field.", "The finest k-mesh has 144 points, with a smearing of 0.05 eV. The directions are compared by their free energies at that smearing. The PAW data and the cutoff, of 594 eV, are the defaults of the DFT code.", "The remaining notes are on the crystal's structure and ground state.", "The crystal's relaxation moved far from the starting structure.", "Its volume ends 8% smaller than in the measured structure from which it began. The calculation leaves out thermal and zero-point expansion.", "The magnetic order is undecided, since the lowest states are too close to rank with confidence. The spins lie 8.0 Å or more apart and hardly couple, so they would be paramagnetic at all but the lowest temperatures."]}, "run_times": {"this_property": ["r²SCAN single point (79 atoms, 18 k-points, spin-polarised): 36 s on 8 vCPUs (Intel Xeon).", "NumPy and SciPy, dipolar sum over the spin density: 85 s on 8 vCPUs (Intel Xeon).", "r²SCAN single point with force-theorem magnetic anisotropy, continued from the converged state, 2 runs (79 atoms, 18 k-points, spin-polarised): 92 s and 7.1 min (144-point k-mesh for the non-self-consistent bands) on 8 vCPUs (Intel Xeon).", "Together these used 85 vCPU-minutes."]}}